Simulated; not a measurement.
{"formula": "C22H18CuEr2N2O18", "space_group": "P-1", "property": "effective masses", "method": {"name": "r²SCAN+rVV10 without spin–orbit coupling or phonons, as the bare bands' conductivity masses, averaged over each edge's carriers at 300 K", "program": "Our DFT code and BoltzTraP2 26.3.1"}, "notes": ["A carrier's mass is the harmonic mean over directions.", "The distance to the next band is the least at one k-point, among the states within 0.1 eV of the edge.", "A density-of-states mass is that of one band with both spins which would hold as many carriers.", "Real 4f levels, which are left out, can lie within the gap, and then take the place of a band edge.", "The moments are held in their order, which a real crystal may have lost at 300 K. Another order, even of nearly the same energy, can halve or double a heavy mass.", "Values are capped at 50 mₑ. A heavier mass is only rough, and the interpolation's noise can make it far too light.", "Coordinates of k are in the reciprocal axes of the conventional cell.", "The remaining notes are on the crystal's structure and ground state.", "Er is calculated as trivalent, with its 4f electrons held in the core, so their moment and levels are left out. Its PAW file is pslibrary's, regenerated with an added f projector that was set by agreement with VASP.", "r²SCAN binds monovalent Cu in oxides too weakly against divalent Cu and the metal, by about 0.1 eV for each Cu atom in our test against measurement. So it makes Cu₂O unstable against CuO and Cu, though the real one is stable.", "Without a U, the gap in r²SCAN+rVV10 of a compound with moments on an open d shell can be several times too narrow.", "r²SCAN+rVV10 can choose the wrong magnetic order, or give one to a crystal that really has none."], "caution": "Some of these results are doubtful; see the notes after them.", "values": {"electron_mass_mₑ": "over 50", "electron_masses_by_direction_mₑ": {"along b": 20, "normal to the bc plane": "over 50", "normal to the ab plane": "over 50"}, "electron_mass_within_layers_mₑ": "over 50", "electron_density_of_states_mass_mₑ": 9.4, "effective_density_of_conduction_states_at_300_K_per_cm3": 7.2e+20, "conduction_bottom_at": "zone-boundary point k = (0, 0.5, 0)", "distance_to_the_next_conduction_band_of_its_spin_eV": 0.53, "distance_to_the_conduction_bottom_of_the_other_spin_eV": 0.54, "hole_mass_mₑ": 34, "hole_masses_by_direction_mₑ": {"at 20° from b": 17, "at 20° from the normal to the bc plane": 35, "normal to the ab plane": "over 50"}, "hole_mass_within_layers_mₑ": 44, "hole_density_of_states_mass_mₑ": 7.1, "effective_density_of_valence_states_at_300_K_per_cm3": 4.8e+20, "valence_top_at": "zone-boundary point k = (0.5, 0, −0.5)", "distance_to_the_next_valence_band_of_its_spin_eV": 0.69, "distance_to_the_valence_top_of_the_other_spin_eV": 0.31}, "structure": {"cell": {"a": 6.474, "b": 8.035, "c": 12.652, "alpha": 101.35, "beta": 88.28, "gamma": 103.94}, "sites": [["N", "2i", 0.2045, 0.8924, 0.0528], ["H", "2i", -0.0016, 0.9393, 0.3867], ["H", "2i", 0.0637, 0.6379, 0.9859], ["H", "2i", 0.0826, 0.2117, 0.3072], ["H", "2i", 0.1313, 0.8425, 0.2788], ["H", "2i", 0.1295, 0.3047, 0.4306], ["H", "2i", 0.2137, 0.8622, 0.5211], ["H", "2i", 0.3839, 0.9657, 0.4301], ["H", "2i", 0.339, 0.5206, 0.0659], ["H", "2i", 0.3583, 0.2669, 0.829], ["Er", "2i", 0.454, 0.5858, 0.6489], ["Cu", "1a", 0, 0, 0], ["C", "2i", 0.0769, 0.8322, 0.3601], ["C", "2i", 0.09, 0.3357, 0.6467], ["C", "2i", 0.1955, 0.7219, 0.036], ["C", "2i", 0.2598, 0.8485, 0.4368], ["C", "2i", 0.2921, 0.9215, 0.7733], ["C", "2i", 0.3488, 0.1947, 0.1169], ["C", "2i", 0.3497, 0.6597, 0.0788], ["C", "2i", 0.3574, 0.6941, 0.4089], ["C", "2i", 0.3619, 0.0095, 0.1132], ["C", "2i", 0.4761, 0.0428, 0.8416], ["C", "2i", 0.4831, 0.2215, 0.8615], ["O", "2i", 0.1089, 0.9294, 0.8019], ["O", "2i", 0.1212, 0.4142, 0.5673], ["O", "2i", 0.2069, 0.3958, 0.7303], ["O", "2i", 0.2067, 0.2157, 0.0576], ["O", "2i", 0.1944, 0.2578, 0.3635], ["O", "2i", 0.3356, 0.827, 0.6865], ["O", "2i", 0.3406, 0.6051, 0.3156], ["O", "2i", 0.4645, 0.6544, 0.4806], ["O", "2i", 0.4776, 0.3187, 0.1734]], "relaxed_in": "r²SCAN+rVV10", "starting_structure": "a measured one from the Crystallography Open Database"}, "ground_state": {"method": "r²SCAN+rVV10", "program": "our DFT code", "energy_above_hull_meV_per_atom": 156, "magnetic_order_without_4f_moments": "ferromagnetic", "kind_of_order_is_decided_in_this_method": false}, "notes_on_the_results": {"notes": ["Electrons, whose edge lies at the zone-boundary point k = (0, 0.5, 0): 20.5 mₑ along b, 240 normal to the bc plane and over 100000 normal to the ab plane, with a harmonic mean of 57. Within the layers the mass runs from 87 mₑ at 14° from [1−1−1] to 360 at 25° from [111], with a harmonic mean of 140. Their density-of-states mass, that of one band with both spins which would hold as many carriers as all their valleys do, is 9.39 mₑ. At the edge's own wavevector, the next band of its spin lies 0.57 eV higher. Among the states within 0.1 eV of the edge, that vertical distance falls to about 0.53 eV. The other spin's edge lies about 0.54 eV higher.", "Holes, whose edge lies at the zone-boundary point k = (0.5, 0, −0.5): 16.7 mₑ at 20° from b, 35.3 at 20° from the normal to the bc plane and 21000 normal to the ab plane, with a harmonic mean of 34.0. Within the layers the mass runs from 25.6 mₑ at 10° from a to 150 at 10° from [111], with a harmonic mean of 43.6, or 33.9 with the heavier counted as 50. Their density-of-states mass, that of one band with both spins which would hold as many carriers as all their valleys do, is 7.11 mₑ. At the edge's own wavevector, the next band of its spin lies 0.76 eV lower. Among the states within 0.1 eV of the edge, that vertical distance falls to about 0.69 eV. The other spin's edge lies about 0.31 eV lower.", "HSE06 puts the conduction bottom at zone-boundary point k = (0.5, −0.5, 0.5), so the electrons' masses may differ from these.", "HSE06 puts the valence top at zone-boundary point k = (0.5, 0, 0), so the holes' masses may differ from these.", "The gap of these bands, 1.94 eV, is well under HSE06's, 4.12, but HSE06 can overstate the gaps of such compounds, so either may be the nearer.", "The remaining notes are on the crystal's structure and ground state.", "The crystal's relaxation moved far from the starting structure.", "The magnetic order is undecided, since the lowest states are too close to rank with confidence."], "on_the_method": {"known_error": "We have no test on magnets or on bands as narrow as its electrons' and holes', whose masses depend strongly on the functional, and whose real carriers often hop as small polarons."}}, "run_times": {"this_property": ["Our DFT code, r²SCAN+rVV10 single point with band energies, 4 runs (63 atoms, 72 k-points, spin-polarised): from 83 s (bands at 40 k-points) to 2.9 min (bands at 320 k-points) on 16 vCPUs (AMD EPYC), summing to 8.5 min.", "BoltzTraP2, band interpolation and Boltzmann transport (63 atoms, 3 bands, 51 irreducible k-points): 2 s on 4 vCPUs (AMD EPYC).", "Together these used 2.3 vCPU-hours."]}}